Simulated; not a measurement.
{"material": "amorphous Si₂Tb₂O₇ on monolayer WSe₂", "family": "amorphous insulators on monolayer channels", "design": {"channel": "WSe2", "host": "Si", "guest": "Tb", "share": 0.5, "nitrogen": 0}, "what": "one cell of amorphous Si₂Tb₂O₇", "formula": "Tb20O70Si20", "method": "Quenched from the melt with the learned potential PET-MAD, which also gave the vibrations, and relaxed with its cell in r²SCAN (our DFT code). The gap with vibrations is from one snapshot, so its difference from the gap at rest is noisy. A gap is at Γ. It passes over one filled level for every 20 anions, and up to as many empty ones that are spread over fewer than ten atoms. The optical permittivity is from r²SCAN in VASP.", "check_against_measurements": {"summary": "This method failed its check, against 20 barriers for holes by photoemission on MoS₂ and WS₂ of one or more layers. A change of insulator was 1.31 eV off (root mean square), where 0.5 was allowed and predicting no change gives 1.28. The values were 1.0 eV off, and the worst, one each of TiO₂ and ZnO, 2.5 eV. Three changes of channel on silica were 0.95 eV off, against 0.57. Six conduction edges by internal photoemission were from 0.4 eV too low to 1.4 eV too high. These figures are from before hydrogen was tethered to the anions in the melt. The channel's gap, which the barrier for electrons subtracts, is unchecked, as are the density, the permittivity and the bonds.", "properties": {}}, "known_limit": "Where our DFT code holds a lanthanide's 4f shell in the core, it uses pslibrary's PAW files with an added f projector. That projector was set by agreement with VASP, so a repeat in VASP isn't wholly independent.", "caveats": ["The learned potential treated Tb as Y. DFT has Tb with its 4f shell in the core, so the edges leave out any 4f levels.", "By our own rule, a cell is partly crystallised if its cations' strongest Bragg peak is over half a perfect crystal's. Glassy ones have 0.15 to 0.4 of it, and some lie between.", "The hybrid's gaps of these glasses can miss those of real films by about 2 eV either way. Silica's is 9.9 eV against a measured 8.9 (Afanas'ev and Stesmans, 2000)."], "quench_ps": 13.8, "partly_crystallised": false, "density_g_cm3": 5.1, "optical_permittivity_zz": 2.89, "gap_ev": {"r2scan": 4.757, "hse06": 5.786, "dielectric_dependent_pbe0": 7.424, "dielectric_dependent_pbe0_with_vibrations": 7.21}, "cations": {"Si": {"anions_around": 4.0, "median_bond_angstrom": 1.628}, "Tb": {"anions_around": 6.5, "median_bond_angstrom": 2.315}}, "largest_force_left_ev_angstrom": 0.046, "structure_from_learned_potential": {"lattice_angstrom": [[11.66, 0.0, 0.0], [0.0, 11.66, 0.0], [0.0, 0.0, 11.66]], "sites_fractional": [["O", 0.1123, 0.0097, 0.3837], ["O", 0.2328, 0.3654, 0.1395], ["O", 0.3964, 0.5271, 0.0312], ["O", 0.7956, 0.7051, 0.3033], ["O", 0.2382, 0.8535, 0.4948], ["Si", 0.6815, 0.0924, 0.8308], ["O", 0.7665, 0.2775, 0.1423], ["O", 0.131, 0.5994, 0.5093], ["O", 0.896, 0.6279, 0.4997], ["Tb", 0.002, 0.3627, 0.8385], ["O", 0.5409, 0.3645, 0.0684], ["Si", 0.0263, 0.6566, 0.4462], ["O", 0.8782, 0.1329, 0.3325], ["O", 0.9639, 0.3578, 0.2143], ["Si", 0.4891, 0.0358, 0.504], ["O", 0.0324, 0.7379, 0.8894], ["Si", 0.3178, 0.3555, 0.7795], ["Tb", 0.7053, 0.3214, 0.9649], ["Si", 0.8177, 0.0128, 0.3086], ["Tb", 0.8253, 0.4629, 0.6038], ["Si", 0.9024, 0.8036, 0.8799], ["O", 0.8917, 0.9358, 0.214], ["O", 0.5311, 0.1368, 0.5948], ["Si", 0.4691, 0.4222, 0.9674], ["O", 0.2064, 0.1839, 0.0078], ["O", 0.2587, 0.0544, 0.587], ["O", 0.808, 0.7218, 0.8173], ["O", 0.5835, 0.9836, 0.4211], ["O", 0.8634, 0.8232, 0.0124], ["O", 0.389, 0.2078, 0.1637], ["O", 0.1878, 0.0482, 0.8251], ["Si", 0.1173, 0.1066, 0.9327], ["O", 0.8093, 0.4646, 0.3914], ["O", 0.1426, 0.2697, 0.5359], ["O", 0.5626, 0.4582, 0.8709], ["O", 0.2249, 0.6827, 0.9742], ["Tb", 0.1128, 0.1399, 0.6754], ["Tb", 0.6656, 0.8168, 0.4314], ["Tb", 0.0623, 0.0277, 0.1936], ["O", 0.7058, 0.5783, 0.6893], ["Tb", 0.103, 0.4852, 0.2061], ["O", 0.6507, 0.9613, 0.8518], ["O", 0.012, 0.6119, 0.3151], ["O", 0.9214, 0.9131, 0.8003], ["O", 0.1812, 0.1664, 0.2311], ["Tb", 0.7437, 0.9672, 0.0523], ["O", 0.4401, 0.9254, 0.5745], ["Si", 0.5378, 0.5829, 0.4343], ["Tb", 0.4783, 0.8802, 0.8255], ["O", 0.4284, 0.6903, 0.8806], ["O", 0.4083, 0.1062, 0.4157], ["O", 0.2946, 0.8547, 0.7245], ["O", 0.03, 0.7965, 0.4335], ["Tb", 0.2923, 0.7558, 0.2865], ["Si", 0.0934, 0.6272, 0.9575], ["O", 0.34, 0.3367, 0.3897], ["Tb", 0.9623, 0.7564, 0.1937], ["Tb", 0.8706, 0.9601, 0.6233], ["Si", 0.7175, 0.7164, 0.7108], ["O", 0.9295, 0.1526, 0.6232], ["O", 0.2715, 0.5741, 0.2543], ["O", 0.3692, 0.3446, 0.9076], ["Tb", 0.165, 0.4403, 0.5986], ["Tb", 0.5161, 0.0945, 0.2553], ["O", 0.4254, 0.051, 0.7788], ["Tb", 0.231, 0.1711, 0.4125], ["O", 0.9933, 0.4427, 0.6647], ["O", 0.0354, 0.6149, 0.0822], ["O", 0.4991, 0.5164, 0.5519], ["Tb", 0.1887, 0.8753, 0.8846], ["Si", 0.9065, 0.2829, 0.1119], ["O", 0.9627, 0.1588, 0.0952], ["O", 0.5345, 0.4797, 0.3425], ["Si", 0.8005, 0.6011, 0.3936], ["O", 0.1328, 0.8284, 0.2118], ["O", 0.4856, 0.7067, 0.3993], ["O", 0.5858, 0.1972, 0.8123], ["Si", 0.4305, 0.8776, 0.092], ["Si", 0.3627, 0.6582, 0.996], ["Tb", 0.3955, 0.4239, 0.2251], ["Si", 0.3019, 0.9234, 0.6045], ["Si", 0.1063, 0.9074, 0.4748], ["Si", 0.4788, 0.1612, 0.7257], ["O", 0.0905, 0.9889, 0.0058], ["O", 0.0249, 0.1793, 0.8593], ["O", 0.1877, 0.314, 0.7609], ["O", 0.0984, 0.5123, 0.8891], ["Si", 0.8141, 0.2194, 0.6585], ["O", 0.3277, 0.4811, 0.7216], ["O", 0.3541, 0.9031, 0.9772], ["Tb", 0.7771, 0.2876, 0.3328], ["O", 0.4009, 0.7356, 0.1088], ["O", 0.8919, 0.3602, 0.992], ["O", 0.0533, 0.95, 0.5956], ["O", 0.7582, 0.2874, 0.5494], ["Si", 0.2552, 0.2278, 0.1303], ["O", 0.699, 0.0245, 0.2301], ["O", 0.5961, 0.2408, 0.3453], ["O", 0.3953, 0.9255, 0.2167], ["O", 0.7546, 0.8033, 0.607], ["Tb", 0.5037, 0.5746, 0.7348], ["O", 0.562, 0.9073, 0.0614], ["O", 0.6753, 0.6206, 0.4604], ["Tb", 0.4959, 0.3223, 0.4754], ["O", 0.8161, 0.3168, 0.7601], ["O", 0.5839, 0.749, 0.7345], ["O", 0.8087, 0.941, 0.4282], ["O", 0.4042, 0.2759, 0.6964], ["O", 0.7429, 0.1339, 0.9477], ["O", 0.7471, 0.101, 0.7062]]}, "structure_after_r2scan": {"lattice_angstrom": [[11.66, 0.26, -0.622], [0.26, 11.685, 0.183], [-0.622, 0.183, 11.657]], "sites_fractional": [["O", 0.0967, 0.0223, 0.3764], ["O", 0.2347, 0.3615, 0.1381], ["O", 0.4051, 0.5142, 0.0326], ["O", 0.7869, 0.7004, 0.291], ["O", 0.2291, 0.8627, 0.4999], ["Si", 0.6879, 0.0938, 0.8323], ["O", 0.7835, 0.299, 0.15], ["O", 0.134, 0.6227, 0.5378], ["O", 0.9015, 0.6362, 0.4941], ["Tb", 0.004, 0.3622, 0.8487], ["O", 0.5589, 0.3499, 0.0727], ["Si", 0.029, 0.6682, 0.4513], ["O", 0.8408, 0.1352, 0.3442], ["O", 0.9989, 0.3557, 0.2247], ["Si", 0.4824, 0.0294, 0.5094], ["O", 0.033, 0.7349, 0.8919], ["Si", 0.3173, 0.3546, 0.7781], ["Tb", 0.7154, 0.3219, 0.9644], ["Si", 0.8116, 0.0093, 0.3083], ["Tb", 0.8054, 0.4715, 0.6042], ["Si", 0.9065, 0.8095, 0.8823], ["O", 0.8902, 0.9457, 0.2151], ["O", 0.5147, 0.137, 0.5956], ["Si", 0.4776, 0.4131, 0.9701], ["O", 0.1922, 0.1963, 0.9928], ["O", 0.252, 0.0648, 0.5832], ["O", 0.8033, 0.7332, 0.8281], ["O", 0.5894, 0.9858, 0.4457], ["O", 0.8796, 0.8339, 0.0141], ["O", 0.3925, 0.2046, 0.1442], ["O", 0.1859, 0.0499, 0.8142], ["Si", 0.1181, 0.1052, 0.9158], ["O", 0.8184, 0.4625, 0.3911], ["O", 0.1309, 0.2848, 0.5229], ["O", 0.5622, 0.4549, 0.8763], ["O", 0.2311, 0.678, 0.9783], ["Tb", 0.1001, 0.1513, 0.658], ["Tb", 0.6672, 0.8156, 0.4225], ["Tb", 0.0711, 0.0196, 0.1803], ["O", 0.7029, 0.586, 0.7003], ["Tb", 0.1251, 0.4862, 0.2218], ["O", 0.6575, 0.9642, 0.8543], ["O", 0.0261, 0.6109, 0.3258], ["O", 0.9288, 0.9123, 0.7955], ["O", 0.2007, 0.1487, 0.2172], ["Tb", 0.7391, 0.959, 0.0537], ["O", 0.4359, 0.9255, 0.5838], ["Si", 0.5467, 0.5793, 0.437], ["Tb", 0.4806, 0.8808, 0.8378], ["O", 0.4275, 0.6837, 0.8834], ["O", 0.3931, 0.083, 0.4055], ["O", 0.2959, 0.8618, 0.7271], ["O", 0.0238, 0.8063, 0.418], ["Tb", 0.3127, 0.7441, 0.2787], ["Si", 0.1001, 0.6246, 0.9674], ["O", 0.3421, 0.3287, 0.3852], ["Tb", 0.969, 0.7583, 0.1988], ["Tb", 0.8622, 0.9666, 0.6168], ["Si", 0.7085, 0.7239, 0.7167], ["O", 0.9067, 0.1632, 0.6083], ["O", 0.2965, 0.5661, 0.2547], ["O", 0.3792, 0.3351, 0.9075], ["Tb", 0.1436, 0.4474, 0.6059], ["Tb", 0.5047, 0.0856, 0.2606], ["O", 0.4238, 0.0559, 0.7843], ["Tb", 0.2227, 0.1798, 0.4072], ["O", 0.9796, 0.4449, 0.6723], ["O", 0.0499, 0.6192, 0.091], ["O", 0.5096, 0.5175, 0.5541], ["Tb", 0.1829, 0.8709, 0.8709], ["Si", 0.9221, 0.2918, 0.1267], ["O", 0.9632, 0.1628, 0.1073], ["O", 0.5463, 0.474, 0.3513], ["Si", 0.8046, 0.5991, 0.387], ["O", 0.1395, 0.8259, 0.2134], ["O", 0.4894, 0.7046, 0.3975], ["O", 0.5872, 0.1988, 0.8074], ["Si", 0.4418, 0.8601, 0.0873], ["Si", 0.3705, 0.648, 0.9964], ["Tb", 0.4154, 0.3954, 0.2231], ["Si", 0.2982, 0.9317, 0.6062], ["Si", 0.0956, 0.9171, 0.4675], ["Si", 0.4717, 0.1615, 0.7252], ["O", 0.0995, 0.9909, 0.9934], ["O", 0.0146, 0.1761, 0.8386], ["O", 0.1861, 0.315, 0.7602], ["O", 0.1018, 0.5086, 0.9044], ["Si", 0.7977, 0.2257, 0.658], ["O", 0.3217, 0.4829, 0.7233], ["O", 0.3492, 0.8946, 0.9769], ["Tb", 0.7482, 0.2964, 0.3307], ["O", 0.417, 0.7206, 0.1105], ["O", 0.9009, 0.364, 0.9987], ["O", 0.043, 0.9592, 0.5839], ["O", 0.7181, 0.2988, 0.5522], ["Si", 0.2536, 0.2255, 0.1193], ["O", 0.6832, 0.0065, 0.2296], ["O", 0.5682, 0.2485, 0.3348], ["O", 0.4237, 0.9096, 0.2112], ["O", 0.7406, 0.8068, 0.6101], ["Tb", 0.4974, 0.5802, 0.7367], ["O", 0.5652, 0.8785, 0.0398], ["O", 0.6868, 0.6144, 0.4615], ["Tb", 0.5029, 0.325, 0.4894], ["O", 0.8105, 0.3214, 0.7574], ["O", 0.5761, 0.7533, 0.7399], ["O", 0.8141, 0.9271, 0.4241], ["O", 0.395, 0.2793, 0.6916], ["O", 0.7513, 0.1308, 0.9544], ["O", 0.7474, 0.105, 0.7113]]}, "run_times": ["r²SCAN and HSE06 on the channel in our DFT code, 2 runs (3 to 12 atoms): 24 to 45 s each on 16 vCPUs (AMD EPYC, Intel Xeon).", "melt, quench and vibrations of the glass with PET-MAD, 6 runs (110 atoms): 1,655 to 3,302 s each on 4 vCPUs (AMD EPYC).", "r²SCAN relaxation of the glass in our DFT code, 6 runs (110 atoms): 213 to 869 s each on 16 vCPUs (AMD EPYC, Intel Xeon).", "levels of the glass in our DFT code, once with HSE06 and twice with dielectric-dependent PBE0, 6 runs (110 atoms): 219 to 631 s each on 16 vCPUs (AMD EPYC, Intel Xeon).", "melt and quench of the film with PET-MAD, 16 runs (133 atoms): 853 to 1,870 s each on 4 vCPUs (AMD EPYC, Intel Xeon).", "relaxation of the sheet on the film with PET-MAD and D3, 16 runs (169 atoms): 360 to 782 s each on 4 vCPUs (AMD EPYC).", "r²SCAN+rVV10 relaxation of the stack in our DFT code, 16 runs (169 atoms): 88 to 264 s each on 16 vCPUs (AMD EPYC, Intel Xeon)."]}